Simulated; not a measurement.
{"formula": "C11H13NO3", "space_group": "P2_1", "property": "orbital make-up of the electronic states", "method": {"name": "r²SCAN+rVV10, with Löwdin's projections of the states", "program": "our DFT code", "known_error": "In our tests on 61 crystals, our DFT code and VASP agreed within 0.05 eV on a centre and 1 point on a share nine times in ten, but another choice of orbitals often changes a share by 10 to 60% of itself, and typically moves a centre by 0.1 eV, or by 0.3 for an early metal's d and 0.7 for a metal's p."}, "notes": ["Our DFT code projects the states on free atoms' orbitals, made orthogonal by Löwdin's method, and our own script averages over energy, so counts and shares are approximate.", "A shell's centre is the mean energy of the middle 80% of its filled states, over all its element's atoms, and its marks are the means around their 10% and 90% points. Its count includes its share of the bonds, so a formally empty shell has one too.", "Energies are from the valence-band top, and states are counted down to −12 eV. A shell may have gaps between its marks, so its centre is a mean and needn't be a level. Weight in a distant band can pull a mark far out, and the centre too.", "The shares of the highest filled and the lowest empty state are means over any states that are degenerate with them. Those within 0.3 eV can differ, since a flatter band nearby can outweigh that state.", "The rest of the states lies in shells that aren't named, such as most elements' outer s, or in no orbital, as between the atoms.", "The remaining notes are on the crystal's structure and ground state.", "In a crystal of molecules, the gap in r²SCAN+rVV10 was typically 35 to 45% narrower than by G₀W₀ in our tests."], "caution": "Some of these results are doubtful; see the notes after them.", "values": {"filled_shells": {"C 2p": {"electrons_per_atom": 2.8, "centre_eV": -4.39, "lower_mark_eV": -8.7, "upper_mark_eV": -0.5}, "H 1s": {"electrons_per_atom": 0.7, "centre_eV": -5.17, "lower_mark_eV": -9.7, "upper_mark_eV": -2.5}, "O 2p": {"electrons_per_atom": 4.4, "centre_eV": -3.42, "lower_mark_eV": -7.5, "upper_mark_eV": -0.4}, "N 2p": {"electrons_per_atom": 2.5, "centre_eV": -6.7, "lower_mark_eV": -10.2, "upper_mark_eV": -3.3}}, "shares_within_0.3_eV_of_the_valence_band_top_percent": {"C 2p": 66, "O 2p": 31, "N 2p": 2, "H 1s": 1, "the rest": 1}, "shares_within_0.3_eV_of_the_conduction_band_bottom_percent": {"O 2p": 35, "C 2p": 33, "N 2p": 27, "H 1s": 1, "the rest": 4}, "shares_of_the_highest_filled_state_percent": {"C 2p": 71, "O 2p": 25, "N 2p": 2, "the rest": 1}, "shares_of_the_lowest_empty_state_percent": {"O 2p": 34, "C 2p": 34, "N 2p": 27, "H 1s": 1, "the rest": 4}}, "structure": {"cell": {"a": 5.472, "b": 7.65, "c": 12.255, "beta": 93.28}, "sites": [["C", "2a", 0.028, 0, 0.3262], ["C", "2a", 0.0417, 0.2029, 0.9421], ["C", "2a", 0.082, 0.217, 0.0548], ["C", "2a", 0.1746, 0.0584, 0.7157], ["C", "2a", 0.1827, 0.2482, 0.7507], ["C", "2a", 0.2113, 0.2719, 0.873], ["C", "2a", 0.2338, 0.1076, 0.3645], ["C", "2a", 0.2919, 0.2994, 0.0989], ["C", "2a", 0.3319, 0.3689, 0.458], ["C", "2a", 0.4179, 0.3583, 0.9175], ["C", "2a", 0.4587, 0.3712, 0.0302], ["H", "2a", 0.051, 0.6623, 0.8924], ["H", "2a", 0.0256, -0.0111, 0.7518], ["H", "2a", 0.1213, 0.6377, 0.0917], ["H", "2a", 0.1557, 0.5514, 0.6735], ["H", "2a", 0.1521, 0.0464, 0.6269], ["H", "2a", 0.2334, 0.4783, 0.4906], ["H", "2a", 0.3255, 0.3081, 0.1869], ["H", "2a", 0.3315, 0.3166, 0.7135], ["H", "2a", 0.3475, -0.0021, 0.7436], ["H", "2a", 0.4477, 0.3068, 0.5222], ["H", "2a", 0.3783, 0.9372, 0.9366], ["H", "2a", 0.444, 0.413, 0.3928], ["H", "2a", 0.4514, 0.9128, 0.1363], ["O", "2a", 0.1477, 0.2489, 0.4157], ["O", "2a", 0.2456, 0.7523, 0.2905], ["O", "2a", 0.4503, 0.0824, 0.3531], ["N", "2a", 0.0508, 0.8378, 0.2922]], "relaxed_in": "r²SCAN+rVV10", "starting_structure": "a measured one from the Crystallography Open Database"}, "ground_state": {"method": "r²SCAN+rVV10", "program": "our DFT code", "energy_above_hull_meV_per_atom": 257, "magnetic_order": "none"}, "notes_on_the_results": {"notes": ["What a shell has below the lowest energy that is counted, as in the 2s bands of N, O and F, is left out, so its count can be short. That limit may run through a band here, so the marks and centres of N 2p may depend on it.", "The remaining notes are on the crystal's structure and ground state.", "Its volume ends 9% smaller than in the measured structure from which it began. The calculation leaves out thermal and zero-point expansion."]}, "run_times": {"this_property": ["Our DFT code, r²SCAN+rVV10 single point with density of states (56 atoms, 60 k-points, 400-point k-mesh for the density of states): 2.2 min on 16 vCPUs (AMD EPYC)."]}}